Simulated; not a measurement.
{"formula": "MoNiRhPt", "space_group": "I-4m2", "property": "plasma frequency and Fermi velocity", "method": {"name": "r²SCAN", "program": "The DFT code and BoltzTraP2 26.3.1", "known_error": "In our tests on 28 metals, its plasma frequencies missed the measured ones by 13% in the median and were mostly too high, most of all in the magnets Fe and FeSn, at 1.7 and 2.6 times the measured."}, "notes": ["BoltzTraP2 interpolated the bands from 301 irreducible k-points. The sums over the Fermi surface are at 300 K, without spin–orbit coupling. The plasma frequency is Drude's, unscreened. All electrons are taken to have one mean free path λ, which isn't calculated. Correlations that make electrons heavier are left out."], "values": {"plasma_frequency_eV": 5.14, "rms_fermi_velocity_1e5_m_per_s": 4.4, "resistivity_times_mean_free_path_1e-16_ohm_m2": 8.78, "lowest_plasma_frequency_eV": 5.04, "highest_plasma_frequency_eV": 5.19, "resistivity_times_mean_free_path_along_best_axis_1e-16_ohm_m2": 8.42, "resistivity_times_mean_free_path_along_worst_axis_1e-16_ohm_m2": 8.97}, "structure": {"cell": {"a": 3.805, "c": 7.557}, "sites": [["Mo", "2a", 0, 0, 0], ["Ni", "2b", 0, 0, 0.5], ["Rh", "2c", 0, 0.5, 0.25], ["Pt", "2d", 0, 0.5, 0.75]], "relaxed_in": "r²SCAN", "starting_structure": "a calculated one from the Alexandria database"}, "ground_state": {"method": "r²SCAN", "program": "dft", "energy_above_hull_meV_per_atom": 14, "magnetic_order": "none"}, "notes_on_the_results": {"notes": ["The plasma frequency is 5.19 eV in the ab plane and 5.04 along c, with a root mean square of 5.14. On their own k-mesh, these sums have 0.71 states per eV and atom at the Fermi level.", "The resistivity times λ is 8.97 × 10⁻¹⁶ Ω m² in the ab plane and 8.42 along c, with a harmonic mean of 8.78."]}, "run_times": {"this_property": ["r²SCAN single point with band energies, 3 runs (4 atoms, 800 k-points): from 16 s (bands at 163 k-points) to 22 s (bands at 301 k-points) on 4 vCPUs, summing to 55 s.", "BoltzTraP2, band interpolation and Boltzmann transport, 2 runs (4 atoms, 6 bands): 7 s (301 irreducible k-points) and 11 s (163 irreducible k-points) on 4 vCPUs (AMD EPYC).", "Together these used 4.9 vCPU-minutes."]}}